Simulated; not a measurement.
{"formula": "NaBaPO4", "space_group": "P3m1", "property": "Bader charges", "method": {"name": "r²SCAN, with Bader's analysis of the density", "program": "our DFT code", "known_error": "In our tests on over 100 crystals, our DFT code's and VASP's mean charges of an element differed by 0.01 e in the median, and by about 0.3 e at most, in perchlorates, where our DFT code's match a calculation with all the electrons."}, "notes": ["A Bader charge is not an oxidation state: in a salt it's usually smaller, and in an alloy it also counts how the atoms share the space.", "Our own script averages the atoms' charges, and gives any maximum of the density on a bond between two like atoms of a non-metal or metalloid to those atoms.", "The remaining notes are on the crystal's structure and ground state.", "The gap in r²SCAN is typically 20 to 30% too narrow, by our tests."], "caution": "The crystal's structure or ground state is in some doubt; see the notes after the results.", "structure": {"cell": {"a": 5.598, "c": 7.278}, "sites": [["Na", "1a", 0, 0, 0], ["Na", "1b", "1/3", "2/3", 0.1913], ["Ba", "1a", 0, 0, 0.4826], ["Ba", "1c", "2/3", "1/3", 0.8419], ["P", "1b", "1/3", "2/3", 0.7089], ["P", "1c", "2/3", "1/3", 0.2739], ["O", "1b", "1/3", "2/3", 0.4994], ["O", "1c", "2/3", "1/3", 0.4844], ["O", "3d", 0.1838, 0.8162, 0.7853], ["O", "3d", 0.8153, 0.1847, 0.1958]], "relaxed_in": "r²SCAN", "starting_structure": "a calculated one from the Materials Project"}, "values": {"mean_charges_e": {"Na": 0.9, "Ba": 1.65, "P": 3.85, "O": -1.6}, "mean_basin_volumes_Å3": {"Na": 8.6, "Ba": 23.1, "P": 2.8, "O": 16.1}}, "ground_state": {"method": "r²SCAN", "program": "our DFT code", "energy_above_hull_meV_per_atom": 0, "magnetic_order": "none"}, "notes_on_the_results": {"notes": ["The remaining notes are on the crystal's structure and ground state.", "Learned potentials relaxed some other structures of this formula and put them higher, and DFT didn't calculate them, so one may still be lower."]}, "run_times": {"this_property": ["Our DFT code, r²SCAN single point with Bader charges (14 atoms, 240 k-points): 36 s on 4 vCPUs (Intel Xeon)."]}}